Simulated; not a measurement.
{"formula": "TiTaPdPt", "space_group": "P4mm", "property": "plasma frequency and Fermi velocity", "method": {"name": "r²SCAN", "program": "The DFT code and BoltzTraP2 26.3.1", "known_error": "In our tests on 28 metals, its plasma frequencies missed the measured ones by 13% in the median and were mostly too high, most of all in the magnets Fe and FeSn, at 1.7 and 2.6 times the measured."}, "notes": ["BoltzTraP2 interpolated the bands from 288 irreducible k-points. The sums over the Fermi surface are at 300 K, without spin–orbit coupling. The plasma frequency is Drude's, unscreened. All electrons are taken to have one mean free path λ, which isn't calculated. Correlations that make electrons heavier are left out."], "values": {"plasma_frequency_eV": 4.3, "rms_fermi_velocity_1e5_m_per_s": 4.73, "resistivity_times_mean_free_path_1e-16_ohm_m2": 13.5, "lowest_plasma_frequency_eV": 3.38, "highest_plasma_frequency_eV": 4.69, "resistivity_times_mean_free_path_along_best_axis_1e-16_ohm_m2": 11.6, "resistivity_times_mean_free_path_along_worst_axis_1e-16_ohm_m2": 20.3}, "structure": {"cell": {"a": 3.266, "c": 6.032}, "sites": [["Ti", "1a", 0, 0, 0], ["Ta", "1b", 0.5, 0.5, 0.2918], ["Pd", "1a", 0, 0, 0.5166], ["Pt", "1b", 0.5, 0.5, 0.794]], "relaxed_in": "r²SCAN", "starting_structure": "a calculated one from the Alexandria database"}, "ground_state": {"method": "r²SCAN", "program": "dft", "energy_above_hull_meV_per_atom": 102, "magnetic_order": "none"}, "notes_on_the_results": {"notes": ["The plasma frequency is 4.69 eV in the ab plane and 3.38 along c, with a root mean square of 4.30. On their own k-mesh, these sums have 0.51 states per eV and atom at the Fermi level.", "The resistivity times λ is 11.6 × 10⁻¹⁶ Ω m² in the ab plane and 20.3 along c, with a harmonic mean of 13.5."]}, "run_times": {"this_property": ["r²SCAN single point with band energies, 3 runs (4 atoms, 648 k-points): from 23 s (bands at 126 k-points) to 25 s (bands at 320 k-points) on 4 vCPUs (Intel Xeon), summing to 72 s.", "BoltzTraP2, band interpolation and Boltzmann transport, 2 runs (4 atoms, 4 bands): 6 s (126 irreducible k-points) and 6 s (288 irreducible k-points) on 4 vCPUs (AMD EPYC).", "Together these used 5.6 vCPU-minutes."]}}